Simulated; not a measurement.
{"formula": "C5H3ClN2O2", "space_group": "P2_1/c", "property": "orbital make-up of the electronic states", "method": {"name": "r²SCAN+rVV10, with Löwdin's projections of the states", "program": "our DFT code", "known_error": "In our tests on 61 crystals, our DFT code and VASP agreed within 0.05 eV on a centre and 1 point on a share nine times in ten, but another choice of orbitals often changes a share by 10 to 60% of itself, and typically moves a centre by 0.1 eV, or by 0.3 for an early metal's d and 0.7 for a metal's p."}, "notes": ["Our DFT code projects the states on free atoms' orbitals, made orthogonal by Löwdin's method, and our own script averages over energy, so counts and shares are approximate.", "A shell's centre is the mean energy of the middle 80% of its filled states, over all its element's atoms, and its marks are the means around their 10% and 90% points. Its count includes its share of the bonds, so a formally empty shell has one too.", "What a shell has below the lowest energy that is counted, as in the 2s bands of N, O and F, is left out, so its count can be short.", "Energies are from the valence-band top, and states are counted down to −12 eV. A shell may have gaps between its marks, so its centre is a mean and needn't be a level. Weight in a distant band can pull a mark far out, and the centre too.", "The shares of the highest filled and the lowest empty state are means over any states that are degenerate with them. Those within 0.3 eV can differ, since a flatter band nearby can outweigh that state.", "The rest of the states lies in shells that aren't named, such as most elements' outer s, or in no orbital, as between the atoms.", "The remaining notes are on the crystal's structure and ground state.", "In a crystal of molecules, the gap in r²SCAN+rVV10 was typically 35 to 45% narrower than by G₀W₀ in our tests."], "values": {"filled_shells": {"C 2p": {"electrons_per_atom": 2.6, "centre_eV": -4.59, "lower_mark_eV": -9.4, "upper_mark_eV": -0.7}, "H 1s": {"electrons_per_atom": 0.7, "centre_eV": -5.18, "lower_mark_eV": -9.1, "upper_mark_eV": -2.9}, "O 2p": {"electrons_per_atom": 4.3, "centre_eV": -3.16, "lower_mark_eV": -7.9, "upper_mark_eV": -0.7}, "N 2p": {"electrons_per_atom": 2.6, "centre_eV": -4.69, "lower_mark_eV": -8.5, "upper_mark_eV": -0.5}, "Cl 3p": {"electrons_per_atom": 5.0, "centre_eV": -2.55, "lower_mark_eV": -6.0, "upper_mark_eV": -0.6}}, "shares_within_0.3_eV_of_the_valence_band_top_percent": {"C 2p": 58, "Cl 3p": 21, "O 2p": 10, "N 2p": 9, "the rest": 3}, "shares_within_0.3_eV_of_the_conduction_band_bottom_percent": {"O 2p": 43, "N 2p": 27, "C 2p": 26, "Cl 3p": 1, "the rest": 3}, "shares_of_the_highest_filled_state_percent": {"C 2p": 60, "Cl 3p": 23, "O 2p": 7, "N 2p": 7, "the rest": 2}, "shares_of_the_lowest_empty_state_percent": {"O 2p": 43, "C 2p": 28, "N 2p": 25, "Cl 3p": 1, "the rest": 3}}, "structure": {"cell": {"a": 7.223, "b": 11.943, "c": 7.647, "beta": 117.93}, "sites": [["C", "4e", 0.0389, 0.0596, 0.2643], ["C", "4e", 0.1039, 0.7245, 0.4264], ["C", "4e", 0.1151, 0.6099, 0.4042], ["C", "4e", 0.1982, 0.2409, 0.3664], ["C", "4e", 0.1998, 0.1257, 0.4001], ["H", "4e", 0.036, 0.5294, 0.7915], ["H", "4e", 0.2216, 0.7318, 0.0552], ["H", "4e", 0.2421, 0.5616, 0.5155], ["O", "4e", 0.3101, 0.5107, 0.1388], ["O", "4e", 0.4572, 0.6048, 0.8588], ["N", "4e", 0.0484, 0.2115, 0.7078], ["N", "4e", 0.3625, 0.0699, 0.5734], ["Cl", "4e", 0.381, 0.1685, 0.0356]], "relaxed_in": "r²SCAN+rVV10", "starting_structure": "a measured one from the Crystallography Open Database"}, "ground_state": {"method": "r²SCAN+rVV10", "program": "our DFT code", "energy_above_hull_meV_per_atom": 521, "magnetic_order": "none"}, "notes_on_the_results": {"notes": ["The remaining notes are on the crystal's structure and ground state.", "Its volume ends 8% smaller than in the measured structure from which it began. The calculation leaves out thermal and zero-point expansion.", "Another structure of this formula, a measured one (COD 2225471) in space group P1, made of separate C₅H₃O₂N₂Cl molecules whose atoms are bonded differently, lies 19 meV per atom below the crystal."]}, "run_times": {"this_property": ["Our DFT code, r²SCAN+rVV10 single point with density of states (52 atoms, 48 k-points, 360-point k-mesh for the density of states): 64 s on 16 vCPUs (AMD EPYC)."]}}